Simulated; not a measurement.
{"formula": "HfPt5Au2", "space_group": "I4/mmm", "property": "plasma frequency and Fermi velocity", "method": {"name": "r²SCAN", "program": "The DFT code and BoltzTraP2 26.3.1", "known_error": "In our tests on 28 metals, its plasma frequencies missed the measured ones by 13% in the median and were mostly too high, most of all in the magnets Fe and FeSn, at 1.7 and 2.6 times the measured."}, "notes": ["BoltzTraP2 interpolated the bands from 351 irreducible k-points. The sums over the Fermi surface are at 300 K, without spin–orbit coupling. The plasma frequency is Drude's, unscreened. All electrons are taken to have one mean free path λ, which isn't calculated. Correlations that make electrons heavier are left out."], "values": {"plasma_frequency_eV": 2.81, "rms_fermi_velocity_1e5_m_per_s": 2.93, "resistivity_times_mean_free_path_1e-16_ohm_m2": 21.3, "lowest_plasma_frequency_eV": 2.62, "highest_plasma_frequency_eV": 2.89, "resistivity_times_mean_free_path_along_best_axis_1e-16_ohm_m2": 18.8, "resistivity_times_mean_free_path_along_worst_axis_1e-16_ohm_m2": 28.7}, "structure": {"cell": {"a": 4.056, "c": 15.85}, "sites": [["Hf", "2a", 0, 0, 0], ["Pt", "2b", 0, 0, 0.5], ["Pt", "8g", 0, 0.5, 0.1209], ["Au", "4e", 0, 0, 0.2534]], "relaxed_in": "r²SCAN", "starting_structure": "a calculated one from the Alexandria database"}, "ground_state": {"method": "r²SCAN", "program": "dft", "energy_above_hull_meV_per_atom": 37, "magnetic_order": "none"}, "notes_on_the_results": {"notes": ["The plasma frequency is 2.89 eV in the ab plane and 2.62 along c, with a root mean square of 2.81. On their own k-mesh, these sums have 0.57 states per eV and atom at the Fermi level.", "The resistivity times λ is 18.8 × 10⁻¹⁶ Ω m² in the ab plane and 28.7 along c, with a harmonic mean of 21.3."]}, "run_times": {"this_property": ["r²SCAN single point with band energies, 2 runs (8 atoms, 400 k-points): 16 s (bands at 60 k-points) and 25 s (bands at 161 k-points) on 4 vCPUs (AMD EPYC).", "r²SCAN single point with band energies, 3 runs (8 atoms, 400 k-points): from 12 s (bands at 351 k-points) to 14 s (bands at 320 k-points) on 16 vCPUs (AMD EPYC), summing to 39 s.", "BoltzTraP2, band interpolation and Boltzmann transport, 3 runs (8 atoms): from 3 s (6 bands, 60 irreducible k-points) to 6 s (7 bands, 351 irreducible k-points) on 4 vCPUs (AMD EPYC), summing to 13 s.", "Together these used 14 vCPU-minutes."]}}